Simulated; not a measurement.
{"formula": "YOF", "space_group": "F-43m", "property": "dielectric response", "method": {"name": "r²SCAN perturbation theory, at 0 K", "program": "dft", "known_error": "In our tests against measurements, in r²SCAN, electronic permittivities of main-group and closed-shell compounds were typically 4% too high (65 crystals), and static ones under 20 were 4% off (85, mostly measured at room temperature)."}, "notes": ["The indices and the reflectance, at normal incidence, hold well below the gap and above the vibrations, and the polarisability is by Clausius and Mossotti's relation.", "The listed frequencies are harmonic, at Γ and transverse, with each degenerate set given once. Stability away from Γ wasn't calculated.", "The static permittivity is for a cell that keeps its shape, so it leaves out any part from a piezoelectric strain.", "The remaining notes are on the crystal's structure and ground state.", "The gap in r²SCAN is typically 20 to 30% too narrow, by our tests."], "structure": {"cell": {"a": 5.382}, "sites": [["Y", "4a", 0, 0, 0], ["O", "4c", 0.25, 0.25, 0.25], ["F", "4d", 0.75, 0.75, 0.75]], "relaxed_in": "r²SCAN", "starting_structure": "a calculated one from the Materials Project"}, "values": {"static_permittivity": 13.4, "electronic_permittivity": 3.33, "ionic_permittivity": 10.1, "refractive_index": 1.83, "principal_refractive_indices": [1.826, 1.826, 1.826], "birefringence": 0.0, "reflectance_below_the_gap": 0.085, "electronic_polarisability_Å3_per_formula_unit": 4.07, "static_permittivity_tensor": [[13.4, 0, 0], [0, 13.4, 0], [0, 0, 13.4]], "electronic_permittivity_tensor": [[3.33, 0, 0], [0, 3.33, 0], [0, 0, 3.33]], "born_charges_e": [{"site": "Y", "mean": 3.78}, {"site": "O", "mean": -2.28}, {"site": "F", "mean": -1.5}], "infrared_active_frequencies_cm-1": [268, 434], "permittivity_that_each_adds": [9.72, 0.34], "other_optical_frequencies_cm-1": [], "highest_polar_longitudinal_frequency_cm-1": 564}, "measured": ["Measured on YOF (orthorhombic): refractive index 1.76 (at 589 nm)."], "ground_state": {"method": "r²SCAN", "program": "dft", "energy_above_hull_meV_per_atom": 47, "magnetic_order": "none"}, "notes_on_the_results": {"notes": ["Of the 10.1 that the ions add to the mean permittivity, 9.72 comes from the vibration at 268 cm⁻¹ (kinetic energy 43% F, 29% O and 28% Y). The polar vibrations' mean frequency, weighted by what each adds and taken over inverse squares, is 271 cm⁻¹.", "The lowest optical vibration's kinetic energy is 43% F, 29% O and 28% Y, and the highest one's 58% O and 41% F.", "The remaining notes are on the crystal's structure and ground state.", "The crystal lies 47 meV per atom above another structure of this formula, a measured one (COD 2106385) in space group R-3m."]}, "run_times": {"this_property": ["r²SCAN DFPT Γ-point phonons, permittivity and Born charges with their ground state (3 atoms, 6×6×6 k-mesh, further k-points of its own for the field's response): 9 s on 4 vCPUs (AMD EPYC)."]}}